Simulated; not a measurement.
{"step": "Co(EtCp)2* → Co(EtCp)* + (EtCp)*", "covered_by": "Cl*, 8 in the cell, or 5.4 a nm²", "abbreviations": {"EtCp": "ethylcyclopentadienyl, C7H9"}, "face": "CoSi₂(111)", "about": "Part of a network of reactions for the thermal atomic layer deposition of CoSi2 on itself. The slab was cut from the crystal at rev-vdW-DF2's lattice (a = 5.349 Å), and is 10.7 Å thick, with its lowest 50% of atoms held and Si outermost. In rev-vdW-DF2 it had the lowest surface energy of 18 endings of 9 low-index faces that aren't polar, each in its smallest cell, at chemical potentials midway between those of the film's equilibria with its two neighbouring solids. In rev-vdW-DF2's tests of this slab with Cl, CO and an adatom, a finer k-mesh than the energies' moved an energy of adsorption by up to 0.02 eV (1.6%), a wider cell (where the site was the same) by 0.01 eV (1.2%), and more held layers by 0.09 eV (7.5%), where the percentages are of those energies' mean size.", "method": "Plane-wave PAW DFT in our DFT code. rev-vdW-DF2 made the structures and vibrations, from starts that learned potentials proposed, and r²SCAN+rVV10, optB88-vdW and RPBE are single points on those structures. optB88-vdW is close kin to rev-vdW-DF2, so their agreement shows little. RPBE has no dispersion, so it binds large fragments too weakly, to the slab and to each other. A star marks what is adsorbed. Energies are electronic, with no zero-point energy unless they say so. PET-MAD ran with D3 dispersion. The slab is Co48Si96, with its lowest 72 atoms held, in a cell of 1.49 nm² by 32.5 Å, with a dipole correction. Its k-mesh is 2×2 shifted for structures and 3×3 shifted for energies, which are extrapolated from a Gaussian smearing of 0.2 eV. Each energy had a search for lower electronic states. rev-vdW-DF2's also tested for a magnet, and the other methods have spin only where it found one. In a bond or a structure the slab's atoms are marked (s) and the layer's (l), and z is from the slab's highest atom under the layer alone. Atoms count as bonded within 1.22 times the sum of their covalent radii plus 0.1 Å, and hollows of different stacking aren't told apart. Wavenumbers are with the slab held still, so by the reduced mass the stretch of a bond to one of its atoms is too low, by up to about half where that atom is much the lighter. The layer is held still too, so the stretch of a heavy atom's bond to one of its light atoms can be several times too low. The layer's copies are spectators, and whatever the equation names is added to them. Every structure has that same count, which stay whole on the slab but are arranged anew, and its energy is taken against the layer alone, as its own search arranged it, which needn't be the lowest way. What is added can squeeze the spectators into the rest of a small cell, which can cost more than on a wide face at this coverage. Only a metal atom that is added, bare or in a complex, may bond to spectators, and not if one of its ligands is their like. Any other bond to one counts as another species, and so as another step. Whether such a layer would form, or last at a process's temperature, isn't tested here. Each reactant and product is at its lowest found, in a cell of its own with the whole layer. But Co(EtCp)2* was sought by landing the free molecule, so a lower form may lie behind a barrier. A path may pass through such a form, and the values still count from the given one.", "the_layer_alone_in_rev-vdW-DF2": {"copies_by_their_bonds": {"Cl to 1 Co and 1 Si": 7, "Cl to 1 Si": 1}}, "search": "The learned potential PET-MAD began 32 scans, tried tops in 32 further arrangements of the spectators, and refined the lowest. DFT tried 2 of its lowest paths, and a lower one may exist. Moves between sites, of the spectators too, are taken to be faster than the step.", "known_errors": ["Against 15 barriers of small molecules on Ru, Rh, Ir and NiAl, derived from measurements (three are those of functionals that match molecular beams, one of them RPBE), the mean absolute error was 0.41 eV (46% of the mean size) in rev-vdW-DF2, 0.50 (55%) in r²SCAN+rVV10, 0.35 (39%) in optB88-vdW and 0.16 (18%) in RPBE. On average rev-vdW-DF2 put the 7 from the gas 0.56 eV (77%) too low, the 5 splittings on the surface 0.29 eV (31%) too low and the 3 recombinations 0.28 eV (22%) too high. In rev-vdW-DF2, 29 differences between them of over 0.2 eV (0.87 on average) were 58% off, and 86% had the right sign. So rev-vdW-DF2 missed our pass mark (0.2 eV and 25%, with differences under 50% off and 85% right in sign). RPBE met it. Trends between faces are barely tested. No measured case had a halogen, a precursor or a large ligand, or was on Mo or a silicide.", "In all 26 whole reactions that were checked against tabulated enthalpies (of metal halides, carbonyls and RuO₄), all four methods put the way from the gaseous precursor to the film too far uphill, by a mean 1.6 to 1.9 eV a molecule (47% to 57% of the mean size). Their spread doesn't show this error, and how it's shared among the steps is unknown.", "That check is of clean faces. Among spectators only two values were checked, water's binding among O on Ru and CO's barrier to burning among O on Rh (with 0.44 of a layer, against the measured 0.5), and the mean absolute error was 0.18 eV (20% of the mean size) in rev-vdW-DF2, 0.33 (37%) in r²SCAN+rVV10, 0.18 (21%) in optB88-vdW and 0.27 (30%) in RPBE. These are too few for a pass.", "A lower arrangement may exist. A fragment that is no step's reactant has seldom had such a start.", "Of 161 random states and tops on covered faces, a search twice as long from another seed found one lower by over 0.1 eV for 29 (18%), by 1.12 eV at most, and only a higher one for 25. It found one for 1 of the 2 that had none.", "In 14 random cases with no spin in the narrower cells, VASP's r²SCAN+rVV10 gave the saddles' heights over their two ends within 0.008 eV of this program's on average (1.0% of their mean size), and 0.04 eV at worst."], "outcome": "The top is a saddle that was converged on DFT's forces, with a negative curvature along its mode. DFT relaxations from its two sides gave the structures before and after it. Those could stop at 0.05 eV/Å, so either may be a shelf and no true minimum. It's the highest point of a path of several stages, not all of which DFT followed. The saddle's mode hardly changes the reacting Co–C distance, so it's mainly another motion, such as a turn, a slide or an approach to the slab.", "top_above_the_reactants_eV": {"covered": {"rev-vdW-DF2": 2.51, "r²SCAN+rVV10": 2.05, "optB88-vdW": 2.83, "RPBE": 3.66, "range": "1.61 eV, 58% of their mean size (0.78 eV without RPBE)"}, "clean": {"rev-vdW-DF2": 2.12, "r²SCAN+rVV10": 2.06, "optB88-vdW": 2.04, "RPBE": 2.23}}, "top_above_the_free_molecule_eV": {"covered": {"rev-vdW-DF2": -0.16, "r²SCAN+rVV10": -0.18, "optB88-vdW": -0.34, "RPBE": 2.1, "range": "2.44 eV, 351% of their mean size (0.18 eV without RPBE)", "signs": "differ, but only by RPBE's"}, "clean": {"rev-vdW-DF2": 0.28, "r²SCAN+rVV10": 0.1, "optB88-vdW": 0.09, "RPBE": 1.66}}, "rise_of_the_top_from_the_clean_face_eV": {"rev-vdW-DF2": -0.44, "r²SCAN+rVV10": -0.28, "optB88-vdW": -0.44, "RPBE": 0.45, "range": "0.89 eV, 221% of their mean size (0.16 eV without RPBE)", "signs": "differ, but only by RPBE's"}, "rates": {"about": "By transition-state theory, at kT/h over the highest in free energy of the top and the two sides, with no tunnelling, diffusion or count of equivalent paths. Where two fragments meet, a constant is per site, and is to be multiplied by both coverages. The adsorbate's atoms vibrate harmonically on a rigid slab, with imaginary modes and those under 50 cm⁻¹ raised to that, which understates the entropy of what is loosely bound. They leave out the layer's own vibrations and the entropy of its arrangements. The products apart have no energy here, so no rise to them is counted.", "°C": [200, 300, 400], "forward": {"rev-vdW-DF2_zero_point_change_to_the_top_eV": -0.16, "rev-vdW-DF2_prefactor_over_the_top_at_300_°C_per_s": "5.5e+11", "log10_rate_constant_per_s": {"rev-vdW-DF2": [-13.3, -8.9, -5.8], "r²SCAN+rVV10": [-8.4, -4.9, -2.4], "optB88-vdW": [-16.7, -11.7, -8.2], "RPBE": [-25.5, -19.0, -14.4], "range": [17.1, 14.1, 12.0], "range_without_RPBE": [8.3, 6.8, 5.8]}}, "from_the_gas": {"about": "Of an ideal gas that is trapped at every collision, and then either leaves or takes this step, on 15 sites a nm². It assumes a free way to where the path begins, which may be a ready hole in the layer, so the real chance may be orders of magnitude lower.", "collisions_per_site_and_s_at_10_Pa": [5200.0, 4700.0, 4300.0], "log10_chance_per_collision_if_the_way_in_is_free": {"rev-vdW-DF2": [-5.8, -6.1, -6.2], "r²SCAN+rVV10": [-5.6, -5.9, -6.1], "optB88-vdW": [-3.9, -4.5, -4.9], "RPBE": [-29.9, -26.0, -23.2], "range": [26.0, 21.5, 18.3], "range_without_RPBE": [1.9, 1.6, 1.3]}}}, "in_rev-vdW-DF2": {"apart": {"Co(EtCp)2*": "it lies clear of the slab"}, "along_the_path": {"before": {"eV_against_the_top_on_the_structures_mesh": -0.04, "parting_Co1–C12_Å": 2.1, "bonded": "C to 1 Si (×2); C to 1 Co"}, "top": {"eV_against_the_top_on_the_structures_mesh": 0.0, "parting_Co1–C12_Å": 2.15, "bonded": "C to 1 Si (×2); C to 1 Co"}, "after": {"eV_against_the_top_on_the_structures_mesh": -1.58, "parting_Co1–C12_Å": 3.5, "bonded": "Co to 1 Co and 2 Si; C to 1 Si (×2); C to 1 Co and 1 Si"}}, "at_the_top": {"bonds_to_the_slab_Å": {"C12–Si(s)": [1.96], "C14–Co(s)": [2.05], "C16–Si(s)": [2.03]}, "own_bonds_Å": {"C2–C6": 1.53, "C6–C9": 1.5, "C9–C10": 1.36, "Co1–C12": 2.15, "C10–C12": 1.48, "Co1–H13": 1.71, "C12–H13": 1.18, "Co1–C14": 2.21, "C12–C14": 1.53, "Co1–H15": 1.66, "C14–H15": 1.18, "C9–C16": 1.48, "C14–C16": 1.53, "C18–C22": 1.54, "Co1–C25": 2.07, "C22–C25": 1.5, "Co1–C26": 2.04, "C25–C26": 1.45, "Co1–C28": 2.08, "C26–C28": 1.43, "Co1–C30": 2.05, "C28–C30": 1.43, "Co1–C32": 2.06, "C25–C32": 1.42, "C30–C32": 1.44}, "bader_charge_e": -0.7, "bader_charges_e": {"Co1": 0.6, "C2": 0.03, "C6": 0.05, "C9": -0.02, "C10": -0.04, "C12": -0.61, "C14": -0.24, "C16": -0.47, "C18": 0.03, "C22": 0.07, "C25": -0.08, "C26": -0.13, "C28": -0.1, "C30": -0.11, "C32": -0.1}, "work_function_eV": {"the_layer_alone": 5.09, "with_it": 4.21}, "moment_of_the_cell_μB": 0.58, "wavenumbers_cm-1": "23 47 62 65 72 79 84 94 121 129 151 175 195 211 216 245 267 303 325 367 374 390 433 444 484 561 585 591 625 643 657 726 756 766 773 802 809 812 819 848 858 861 882 893 911 923 960 963 997 1006 1031 1037 1038 1042 1050 1058 1081 1140 1199 1201 1214 1233 1252 1295 1297 1314 1331 1345 1352 1363 1365 1380 1415 1429 1446 1447 1448 1449 1466 1500 1555 2167 2228 2888 2934 2938 2946 2961 2963 2970 3000 3012 3012 3018 3124 3129 3131 3139 3154", "to_the_nearest_spectators_Å": ["H15–Cl(l) 2.43", "H11–Cl(l) 2.60", "H31–Cl(l) 2.71"], "structure_Å": "Co1 0.00 0.00 2.57; C2 -5.42 0.33 4.09; H3 -5.64 -0.52 3.42; H4 -6.37 0.62 4.56; H5 -4.74 -0.02 4.87; C6 -4.83 1.52 3.32; H7 -5.55 1.82 2.53; H8 -4.71 2.39 3.98; C9 -3.52 1.22 2.65; C10 -2.43 2.03 2.61; H11 -2.36 3.01 3.09; C12 -1.35 1.47 1.77; H13 -0.25 1.63 2.14; C14 -1.85 0.08 1.36; H15 -1.24 -0.81 1.83; C16 -3.30 0.00 1.84; H17 -3.59 -0.96 2.31; C18 -1.36 -2.61 5.97; H19 -2.32 -3.00 6.34; H20 -0.78 -3.45 5.56; H21 -0.80 -2.20 6.82; C22 -1.60 -1.54 4.89; H23 -2.18 -1.98 4.07; H24 -2.21 -0.71 5.30; C25 -0.31 -0.98 4.37; C26 0.65 -1.68 3.53; H27 0.54 -2.69 3.15; C28 1.77 -0.82 3.30; H29 2.66 -1.08 2.73; C30 1.48 0.43 3.92; H31 2.11 1.32 3.88; C32 0.21 0.32 4.60; H33 -0.29 1.12 5.14; Si(s) -1.08 1.92 -0.11; Co(s) -2.04 -0.12 -0.67; Si(s) -4.32 -0.04 0.08; Cl(l) -1.74 -3.18 1.56; Cl(l) -1.34 5.18 2.09; Cl(l) 1.91 3.34 2.09"}}, "notes": ["On the clean face, the saddle's mode hardly changes the reacting Co–C distance, so it's mainly another motion, such as a turn, a slide or an approach to the slab."], "doubts": ["The barrier to getting through the layer from the gas has no estimate here, and may be what limits this step.", "Some of these results are doubtful; see the notes after them."], "notes_on_the_results": {"doubts": ["Co(EtCp)2* has no bond to the surface, but a Bader charge of +0.70 e in rev-vdW-DF2. The energy of such a transfer of charge depends on the cell's area, and these functionals tend to overstate it.", "Co(EtCp)2* on the clean face has no bond to the surface, but a Bader charge of +0.62 e in rev-vdW-DF2. The energy of such a transfer of charge depends on the cell's area, and these functionals tend to overstate it.", "On a rigid slab the saddle has no imaginary mode, so its lowest one is left out of the rates."]}, "run_times": ["a search for a fragment's layers with the learned potential PET-MAD (168 atoms): 7,749 s on 16 vCPUs (AMD EPYC).", "anneals by molecular dynamics, and relaxations with a learned potential, and not DFT (152 atoms): 114 s on one shared H100.", "relaxations with a learned potential, and not DFT (152 atoms): 2 s on one shared H100.", "rev-vdW-DF2 relaxation of a slab in our DFT code, 4 runs (152 atoms): 108 to 217 s each on 16 vCPUs (AMD EPYC, Intel Xeon).", "rev-vdW-DF2 single point on a slab in our DFT code, with a search for lower electronic states, 3 runs (152 atoms): 64 to 1,199 s each on 16 vCPUs (AMD EPYC, Intel Xeon).", "a search for a fragment's poses with the learned potential PET-MAD (177 atoms): 1,733 s on 16 vCPUs (AMD EPYC).", "a search for a step's saddles with the learned potential PET-MAD, 2 runs (177 to 185 atoms): 4,750 to 5,337 s each on 16 vCPUs (AMD EPYC).", "a search for a fragment's poses among spectators with the learned potential PET-MAD (185 atoms): 1,036 s on 16 vCPUs (Intel Xeon).", "rev-vdW-DF2 search for a saddle and its ends in our DFT code, with the learned potential PET-MAD choosing the steps (185 atoms): 34,265 s on 16 vCPUs (Intel Xeon).", "r²SCAN+rVV10 single point on a slab in our DFT code, with a search for lower electronic states (152 atoms): 418 s on 16 vCPUs (AMD EPYC).", "optB88-vdW single point on a slab in our DFT code, with a search for lower electronic states (152 atoms): 128 s on 16 vCPUs (AMD EPYC).", "RPBE single point on a slab in our DFT code, with a search for lower electronic states (152 atoms): 98 s on 16 vCPUs (AMD EPYC).", "rev-vdW-DF2 single point on a slab in our DFT code, with a search for lower electronic states (185 atoms): 808 s on 32 vCPUs (Intel Xeon).", "r²SCAN+rVV10 single point on a slab in our DFT code, with a search for lower electronic states (185 atoms): 826 s on 32 vCPUs (Intel Xeon).", "optB88-vdW single point on a slab in our DFT code, with a search for lower electronic states (185 atoms): 1,500 s on 32 vCPUs (Intel Xeon).", "RPBE single point on a slab in our DFT code, with a search for lower electronic states (185 atoms): 428 s on 32 vCPUs (Intel Xeon).", "rev-vdW-DF2 force constants of an adsorbate by finite differences in our DFT code, 6 runs (185 atoms): 2,504 to 7,165 s each on 16 vCPUs (Intel Xeon)."]}